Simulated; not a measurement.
{"formula": "CaAu8", "space_group": "I4/mmm", "property": "plasma frequency and Fermi velocity", "method": {"name": "r²SCAN", "program": "The DFT code and BoltzTraP2 26.3.1", "known_error": "In our tests on 28 metals, its plasma frequencies missed the measured ones by 13% in the median and were mostly too high, most of all in the magnets Fe and FeSn, at 1.7 and 2.6 times the measured."}, "notes": ["BoltzTraP2 interpolated the bands from 780 irreducible k-points. The sums over the Fermi surface are at 300 K, without spin–orbit coupling. The plasma frequency is Drude's, unscreened. All electrons are taken to have one mean free path λ, which isn't calculated. Correlations that make electrons heavier are left out."], "structure": {"cell": {"a": 8.737, "c": 4.331}, "sites": [["Ca", "2a", 0, 0, 0], ["Au", "8h", 0.3314, 0.3314, 0], ["Au", "8i", 0.3358, 0, 0]], "relaxed_in": "r²SCAN", "starting_structure": "a calculated one from the Alexandria database"}, "values": {"plasma_frequency_eV": 5.99, "rms_fermi_velocity_1e5_m_per_s": 8.7, "resistivity_times_mean_free_path_1e-16_ohm_m2": 13.0, "lowest_plasma_frequency_eV": 5.65, "highest_plasma_frequency_eV": 6.6, "resistivity_times_mean_free_path_along_best_axis_1e-16_ohm_m2": 11.3, "resistivity_times_mean_free_path_along_worst_axis_1e-16_ohm_m2": 14.1}, "ground_state": {"method": "r²SCAN", "program": "dft", "energy_above_hull_meV_per_atom": 71, "magnetic_order": "none"}, "notes_on_the_results": {"notes": ["The plasma frequency is 5.65 eV in the ab plane and 6.60 along c, with a root mean square of 5.99. On their own k-mesh, these sums have 0.33 states per eV and atom at the Fermi level.", "The resistivity times λ is 14.1 × 10⁻¹⁶ Ω m² in the ab plane and 11.3 along c, with a harmonic mean of 13.0."]}, "run_times": {"this_property": ["r²SCAN single point with band energies, 2 runs (9 atoms, 320 k-points): 14 s (bands at 78 k-points) and 17 s (bands at 120 k-points) on 4 vCPUs (AMD EPYC).", "r²SCAN single point with band energies, 5 runs (9 atoms, 320 k-points): from 13 s (bands at 357 k-points) to 24 s (bands at 780 k-points) on 16 vCPUs, summing to 88 s.", "BoltzTraP2, band interpolation and Boltzmann transport, 4 runs (9 atoms, 5 bands): from 12 s (78 irreducible k-points) to 13 s (780 irreducible k-points) on 4 vCPUs (Intel Xeon), summing to 49 s.", "Together these used 29 vCPU-minutes."]}}